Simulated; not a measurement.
{"formula": "Pt2FeGa", "space_group": "P4/mmm", "property": "magnetic ground state among collinear orders", "method": {"name": "r²SCAN", "program": "our DFT code", "known_error": "On metals of V to Ni other than oxides and halides in our tests, it told rightly whether a magnet has a net moment or is an antiferromagnet in 82 of 96, made strong magnets' net moments 14% too large on average, and gave moments to 13 of 22 that have no magnetic order. Its competing phases and elements may have used any of our builds. Put on one zero, their energies agreed within 0.13 meV per atom in nine of ten, but about one magnetic run in fifty ended in another state."}, "notes": ["The moments are spins alone, and a site's is that within a sphere whose radius is about 0.4 of its atom's shortest bond.", "The values with spin–orbit coupling rest on a further run, with no atom moved and the spins started along c. All the others leave it out.", "r²SCAN puts the magnetic metals Cr, Fe and Co too low in energy beside many of their compounds, so one that has been made can seem unstable, most of all where that element is among its competing phases.", "Plain r²SCAN's moments in the antiferromagnetic metals that we tested were about right where the measured ones are large, but 1 to 2 μB too high where those are about 2 μB or less. Plain r²SCAN also gives moments, small or large, to many metals that have no magnetic order."], "caution": "Some of these results are doubtful; see the notes after them.", "structure": {"cell": {"a": 3.937, "c": 3.687}, "sites": [["Pt", "2e", 0, 0.5, 0.5], ["Fe", "1a", 0, 0, 0], ["Ga", "1c", 0.5, 0.5, 0]], "relaxed_in": "r²SCAN", "starting_structure": "a calculated one from the Open Quantum Materials Database"}, "values": {"magnetic_order": "antiferromagnetic", "kind_of_order_is_decided_in_this_method": true, "net_moment_μB_per_formula_unit": 0.0, "site_moments_μB": {"Fe": [3.18, -3.18]}, "with_spin_orbit": {"sizes_of_spin_moments_μB": {"Fe": 3.18}}, "without_it_on_the_same_k_points": {"sizes_of_spin_moments_μB": {"Fe": 3.19}}, "list_of_orders": [{"order": "the ground state's order (spins opposed in none of the Fe–Fe pairs at 3.66 Å and all at 3.95 Å)", "energy_meV_per_magnetic_atom": -34}, {"order": "spins opposed in all of the Fe–Fe pairs at 3.66 Å and none at 3.95 Å", "energy_meV_per_magnetic_atom": -21}, {"order": "spins opposed in all of the Fe–Fe pairs at 3.66 Å and half at 3.95 Å", "energy_meV_per_magnetic_atom": -21}, {"order": "spins opposed in none of the Fe–Fe pairs at 3.66 Å and half at 3.95 Å", "energy_meV_per_magnetic_atom": -5.2}, {"order": "parallel spins", "energy_meV_per_magnetic_atom": 0}]}, "ground_state": {"method": "r²SCAN", "program": "our DFT code", "energy_above_hull_meV_per_atom": 69}, "repeats": [{"of": "relaxation and ground state", "report": ["VASP relaxed Pt₂FeGa again in r²SCAN, from our DFT code's structure but with its own starting spins, with VASP's own PAW files and energies of the elements. Our DFT code's values are in brackets.", "It has space group P4/mmm, with a = 3.963 Å (3.937 Å), c = 3.650 Å (3.687 Å).", "Formation energy: −0.467 eV per atom (−0.456).", "Volume: 14.33 Å³ per atom (14.29).", "Gap: 0.00 eV (0.00).", "Net moment: 0.00 μB per formula unit (0.00).", "Largest site moment: 3.25 μB (3.18).", "Magnetism: antiferromagnetic, with no net moment. Spins are opposed in all of the Fe–Fe pairs at 3.65 Å and in none at 3.96 Å. The spins form alternating (001) layers, 3.7 Å apart. The moments within atomic spheres, whose radii are about 0.4 of each atom's shortest bond and so grow with it, are Fe ±3.25 μB.", "This is the lowest state found from seven collinear starts. On the structure relaxed from parallel spins, rougher runs with fewer k-points give the states these energies in meV per Fe, by the share of Fe–Fe pairs that are opposed: this order (all at 3.67 Å and none at 3.95 Å), −88; none at 3.67 Å and all at 3.95 Å, −34; all at 3.67 Å and half at 3.95 Å, −18.4; none at 3.67 Å and half at 3.95 Å, −0.4; parallel, 0. With each relaxed and with the full k-points, this state lies 80 meV per Fe below parallel spins. The list leaves out further states, from +3.6 up."], "run_times": {"this_calculation": ["VASP, r²SCAN single point, 10 runs (light settings): from 65 s (4 atoms, 5×5×5 k-mesh, spin-polarised) to 24 min (8 atoms, 320 k-points, spin-polarised) on 4 vCPUs, summing to 69 min.", "VASP, r²SCAN single point, 3 runs (8 atoms, 384 k-points, spin-polarised): from 5.5 min (light settings) to 13 min on 16 vCPUs (AMD EPYC), summing to 29 min.", "The learned potential PET-OMat, finite-difference Hessian to precondition DFT's relaxation, 5 runs: from 10 s (8 atoms) to 16 s (4 atoms) on 4 vCPUs, summing to 60 s.", "VASP, r²SCAN relaxation, 5 runs (spin-polarised): from 4.8 min (4 atoms, 320 k-points, 4 steps) to 54 min (8 atoms, 384 k-points, 3 steps) on 16 vCPUs (AMD EPYC), summing to 1.7 h.", "VASP, r²SCAN single point with band energies (8 atoms, 384 k-points, bands at 443 k-points, spin-polarised): 46 min on 16 vCPUs (AMD EPYC).", "Together these used 52 vCPU-hours."]}}], "notes_on_the_results": {"notes": ["By their coarse meshes of k-points, the list's energies can be several meV off.", "Spins are parallel out to 3.69 Å, and opposed in all of the Fe–Fe pairs at 3.94 Å and in all at 5.39 Å. The spins form alternating (110) layers, 2.8 Å apart.", "This is the lowest state found from seven collinear starts. The list's distances and energies, per Fe, are from rougher runs with fewer k-points, on the structure relaxed from parallel spins. With the two compared states relaxed and with the full k-points, this state lies 34 meV per Fe below parallel spins. The list leaves out further states, from −1.4 up."]}}